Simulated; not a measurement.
{"formula": "AgAlO2", "space_group": "P6_3/mmc", "property": "point defect", "of": {"defect": "interstitial O"}, "method": {"name": "r²SCAN supercell at one k-point, searched from several starting structures in PBEsol, relaxed in VASP, given its energies by single points in our DFT code, corrected for its size, and set against HSE06's band edges", "program": "VASP 6.6.1 for the supercells' structures, with our DFT code for their energies, our DFT code for the band edges and the permittivity, and pydefect 0.10.1 for the correction", "known_error": "This sort of defect wasn't checked systematically, but donors' levels deeper than 0.1 eV were 0.4 eV from measured ones on average, and anion vacancies' 0.6 eV; formation energies were 0.5 eV off for Schottky and Frenkel pairs, nearly all in halides, and a like calculation of neutral oxygen vacancies was 0.8 eV off. All those tests but the oxygen vacancies' had VASP's energies for the supercells, and not our DFT code's. The cells weren't relaxed again in our DFT code, which would usually change the energies only slightly."}, "notes": ["Charges from +2 to −2 were calculated, in a supercell of 96 atoms whose images lie 10.0 Å apart. There, at one mean-value k-point, away from Γ, VASP relaxed 16 defect structures with PBEsol, and then, with r²SCAN, the best at each charge that the defect held. A relaxation stops, often at its first step in the second functional, once it is predicted to gain under 4 meV more in the first or 8 meV in the second, and that gain is counted. One that runs out of steps may have up to 50 meV left. The size correction (after Kumagai and Oba) uses a static permittivity of 8.1 to 11.0 by axis.", "The remaining notes are on the crystal's structure and ground state.", "r²SCAN puts Cu's and Ag's filled d levels too high, so such a compound's gap is typically 0.8 to 1.5 eV too narrow, and can close."], "caution": "Some of these results are doubtful; see the notes after them.", "structure": {"cell": {"a": 2.88, "c": 12.26}, "sites": [["Ag", "2c", "1/3", "2/3", 0.25], ["Al", "2a", 0, 0, 0], ["O", "4f", "1/3", "2/3", 0.0779]], "relaxed_in": "r²SCAN", "starting_structure": "a measured one from the Crystallography Open Database"}, "values": {"host_band_gap_eV": 2.84, "stable_charges": null, "transition_levels": [{"charges": "+2/+1", "above_valence_band_eV": null, "below_conduction_band_eV": null}, {"charges": "+1/0", "above_valence_band_eV": null, "below_conduction_band_eV": null}, {"charges": "0/-1", "above_valence_band_eV": 2.1, "below_conduction_band_eV": 0.74}, {"charges": "-1/-2", "above_valence_band_eV": 2.33, "below_conduction_band_eV": 0.51}], "formation_energy_with_fermi_level_at_valence_band_top_eV": {"+2": null, "+1": null, "0": 3.75, "-1": 5.85, "-2": 8.18}, "formation_energy_with_fermi_level_in_mid_gap_eV": 3.75, "growth_for_these_energies": {"chemical_potentials_from_elements_at_0_K_eV": {"O": -0.91}, "in_equilibrium_with": ["elemental Ag", "solid Al₂O₃ from the Materials Project"]}, "unpaired_electrons": {"+2": 0, "+1": 1, "0": 2, "-1": 1, "-2": 0}}, "ground_state": {"method": "r²SCAN", "program": "our DFT code", "energy_above_hull_meV_per_atom": 0, "magnetic_order": "none"}, "notes_on_the_results": {"notes": ["Aligned by the mean electrostatic potential, HSE06's valence-band top lies 0.72 eV below r²SCAN's, and its conduction-band bottom 0.23 eV above r²SCAN's, whose gap is 1.90 eV with the supercell's settings. Unless it is said below, a deep level stays put while those edges move, so its depth changes by that edge's shift.", "The formation energies and levels are from single points in our DFT code with r²SCAN, at the same k-point, on the structures that VASP relaxed: the perfect cell's and the defect's at charges of +2, +1, 0, −1 and −2, and also as the trapped hole distorts it. The elements' energies are our DFT code's too, as the chemical potentials are. The structures, the spins, the orbitals that decide which states count and the relaxation that follows a capture are VASP's. So are r²SCAN's own gap and band edges above.", "At a charge of −2, it has 1 Al at 1.79 Å and 3 Ag at 2.11 Å, and one Al atom has moved 0.8 Å towards it. At a charge of −1, with one unpaired electron and 40% of the atoms' spin on one O, it has 3 Ag at 2.04 to 2.19 Å, 1 Al at 2.04 Å and 2 O at 2.33 Å. At a charge of 0, with two unpaired electrons and 32% of the atoms' spin on one O, it has 3 Ag at 1.99 Å. At a charge of +1, with one unpaired electron and 53% of the atoms' spin on one O and one Ag, it has 3 Ag at 1.93 to 2.04 Å. At a charge of +2, it has 3 Ag at 1.96 Å.", "By these energies the crystal can't form from O₂ at 1000 K and 1 bar (−1.10 eV for O), so the growth that needs the least of that gas is taken, whether or not it is the best. From its element at 0 K, whatever else that would form, it costs 0.91 eV less.", "The following capture's numbers are only for information, and aren't settled, since the energy of one of its two charges isn't. At a charge of +1 the defect can capture an electron from the conduction-band bottom, which frees 1.85 eV. The atoms then move, by 1.5 amu^½ Å in mass-weighted distance, and give 0.37 eV to phonons, so the emission peaks at 1.48 eV. Of that relaxation, 0.16 eV is the correction for the cell's size, mostly for the ions' polarisation beyond it. The motion and its forces are only those within the cell. By the forces that set off that motion, the phonons' mean energy is 68 meV. That makes the band 0.37 eV wide at half its height in the cold, and 0.40 eV at 300 K. The classical barrier to capture and the Huang–Rhys factor are too sensitive to the small forces that were left on the initial structure to be given. Any error in HSE06's gap passes into these energies. Stiff modes rule the phonons' mean energy, so a Huang–Rhys factor made from it would be a lower bound. In our tests in GaN, this method's emission peaks were 0.15 to 0.9 eV too low.", "This method gives each carrier all of its band edge's move from r²SCAN to HSE06, or none of it, though a carrier may really take a part. Carriers that several atoms near the defect share are given none, which may leave the calculated state too low at a charge of +2 and +1. So the energy at a charge of +2 or +1 turns on that, and isn't settled. That leaves the list of stable charges and the levels (+2/+1) and (+1/0) unsettled.", "These numbers aren't settled, and are only for information. The charges that came out stable are +2, +1, 0, −1 and −2. With the Fermi level at the valence-band top, the formation energy came out at 2.26 eV at a charge of +2 and 2.76 eV at +1. Counted from the valence-band top, the runs put the level (+2/+1) at 0.50 eV and the level (+1/0) at 0.99 eV.", "The charge −1 is stable by only 0.11 eV, which is within this method's error, so it may not be stable at all. Each charge's spin was chosen in PBEsol, at a k-point that splits degenerate levels, so a higher one may be the true one. Only its likeliest places were calculated, so a lower one may have been missed. Only the nearest neighbours are listed, so longer bonds may be left out. HSE06 often makes so wide a gap too narrow, by a few tenths of an eV or, in the widest, by over 2 eV, so levels may lie further from one edge or both than is given, and one just inside the true gap may be missed. The edges' error also passes into the formation energies of charged states, and of those with a shallow or localised carrier."]}, "run_times": {"this_property": ["Our DFT code, r²SCAN single point, 8 runs: from 5 s (8 atoms, 128 k-points) to 2.2 min (97 atoms, 1 k-point, spin-polarised) on 4 vCPUs, summing to 11 min.", "Our DFT code, HSE06 single point with band energies (8 atoms, 128 k-points, bands at 2 k-points): 14 s on 16 vCPUs (AMD EPYC).", "Our DFT code, r²SCAN single point with band energies, 2 runs (8 atoms, 300 k-points): 5 s (bands at 4 k-points) and 9 s (bands at 22 k-points) on 4 vCPUs.", "Our DFT code, r²SCAN DFPT Γ-point phonons, permittivity and Born charges with their ground state (8 atoms, 300 k-points, further k-points of its own for the field's response): 13 s on 16 vCPUs (AMD EPYC).", "pydefect, finite-size charge corrections, 25 runs: 2 to 4 s each on 4 vCPUs, summing to 74 s.", "Its runs, timed or not, include those on the perfect crystal, and any on an element, but not those behind its hull of competing phases."]}}